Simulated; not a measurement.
{"formula": "C18H12Br2", "space_group": "P2_1/c", "property": "band gap", "method": {"name": "HSE06, without phonons or spin–orbit coupling, but for the values that name the coupling", "program": "dft", "known_error": ""}, "notes": ["HSE06's band edges were sought on its k-mesh, at points where the ground state's bands lie at or near their edges, and where its own levels pointed to a narrower gap. So a place that symmetry doesn't fix is usually taken from those bands, and is only rough.", "Coordinates of k are in the reciprocal axes of the conventional cell."], "structure": {"cell": {"a": 5.23, "b": 17.212, "c": 8.787, "beta": 121.05}, "sites": [["C", "4e", 0.0034, 0.0012, 0.084], ["C", "4e", 0.1938, 0.5553, 0.4232], ["C", "4e", 0.2212, 0.5558, 0.701], ["C", "4e", 0.2569, 0.58, 0.2845], ["C", "4e", 0.3207, 0.5807, 0.8723], ["C", "4e", 0.3392, 0.5896, 0.602], ["C", "4e", 0.351, 0.171, 0.6521], ["C", "4e", 0.4443, 0.1469, 0.8248], ["C", "4e", 0.4631, 0.1393, 0.5532], ["H", "4e", 0.1336, 0.5451, 0.1647], ["H", "4e", 0.1948, 0.6411, 0.2491], ["H", "4e", 0.2337, 0.5561, 0.9499], ["H", "4e", 0.3513, 0.1728, 0.8982], ["H", "4e", 0.386, 0.16, 0.4199], ["H", "4e", 0.4955, 0.5761, 0.3322], ["Br", "4e", 0.0625, 0.248, 0.051]], "relaxed_in": "r²SCAN+rVV10", "starting_structure": "a measured one from the Crystallography Open Database"}, "values": {"band_gap_eV": 2.11, "gap_type": "indirect, but nearly direct", "valence_top_at": "near k = (0.47, 0, −0.69)", "conduction_bottom_at": "near k = (0.49, 0, −0.59)", "least_direct_gap_eV": 2.12, "least_direct_gap_at": "near k = (0.49, 0, −0.66)", "band_gap_with_spin_orbit_eV": 2.11}, "ground_state": {"method": "r²SCAN+rVV10", "program": "dft", "energy_above_hull_meV_per_atom": 167, "band_gap_eV": 1.52, "magnetic_order": "none"}, "notes_on_the_results": {"notes": ["At their nearest, the two edges' k-points lie 0.10 Å⁻¹ apart.", "Spin–orbit coupling doesn't change the gap in r²SCAN on this structure, and so is taken not to change HSE06's."]}, "run_times": {"this_property": ["HSE06 single point with band energies (64 atoms, 18 k-points, bands at 9 k-points): 58 s on 32 vCPUs (Intel Xeon).", "r²SCAN single point, 2 runs (64 atoms): 14 s (18 k-points) and 23 s (72 k-points) on 16 vCPUs (Intel Xeon).", "r²SCAN single point with band energies, 3 runs (64 atoms, 18 k-points): from 14 s (bands at 10 k-points) to 23 s (bands at 46 k-points) on 16 vCPUs (Intel Xeon), summing to 52 s.", "r²SCAN+SOC single point with band energies (64 atoms, 18 k-points, with a search for the band edges over many further k-points): 37 s on 16 vCPUs (Intel Xeon).", "Together these used 65 vCPU-minutes.", "Of these, the runs added for a study of the band edges with spin–orbit coupling (methods run: r²SCAN, r²SCAN+SOC) used 34 vCPU-minutes.", "A calculation may also rest on runs that weren't added for it."]}}